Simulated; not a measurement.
{"formula": "HoFeGe2", "space_group": "P2_1/m", "property": "plasma frequency and Fermi velocity", "method": {"name": "r²SCAN", "program": "Our DFT code and BoltzTraP2 26.3.1", "known_error": "In our tests on 28 metals, its plasma frequencies missed the measured ones by 13% in the median and were mostly too high, most of all in the magnets Fe and FeSn, at 1.7 and 2.6 times the measured."}, "notes": ["BoltzTraP2 interpolated the bands from 533 irreducible k-points. The sums over the Fermi surface are at 300 K, without spin–orbit coupling. The plasma frequency is Drude's, unscreened. All electrons are taken to have one mean free path λ, which isn't calculated. Correlations that make electrons heavier are left out.", "These are the figures of the magnetic order that is given, and can change much with that order.", "The remaining notes are on the crystal's structure and ground state.", "Ho is calculated as trivalent, with its 4f electrons held in the core, so their moment and levels are left out. Its PAW file is pslibrary's, regenerated with an added f projector that was set by agreement with VASP.", "r²SCAN puts the magnetic metals Cr, Fe and Co too low in energy beside many of their compounds, so one that has been made can seem unstable, most of all where that element is among its competing phases.", "r²SCAN can give a metal moments that are too large, or that the real one lacks, and can choose the wrong order."], "caution": "The crystal's structure or ground state is in some doubt; see the notes after the results.", "values": {"plasma_frequency_eV": 2.88, "rms_fermi_velocity_1e5_m_per_s": 3.49, "resistivity_times_mean_free_path_1e-16_ohm_m2": 22.0, "lowest_plasma_frequency_eV": 1.86, "highest_plasma_frequency_eV": 3.88, "resistivity_times_mean_free_path_along_best_axis_1e-16_ohm_m2": 12.2, "resistivity_times_mean_free_path_along_worst_axis_1e-16_ohm_m2": 47.8}, "structure": {"cell": {"a": 4.304, "b": 4.171, "c": 8.246, "beta": 103.33}, "sites": [["Ho", "2e", 0.1435, 0.25, 0.2162], ["Fe", "2e", 0.3711, 0.25, 0.6231], ["Ge", "2e", 0.414, 0.25, 0.9054], ["Ge", "2e", 0.8018, 0.25, 0.4999]], "relaxed_in": "r²SCAN", "starting_structure": "a calculated one from the Materials Project"}, "ground_state": {"method": "r²SCAN", "program": "our DFT code", "energy_above_hull_meV_per_atom": 89, "magnetic_order_without_4f_moments": "antiferromagnetic"}, "notes_on_the_results": {"notes": ["The plasma frequency is 3.88 eV along b, 2.54 at 5° from c and 1.86 at 5° from the normal to the bc plane, with a root mean square of 2.88. On their own k-mesh, these sums have 0.47 states per eV and atom at the Fermi level.", "The resistivity times λ is 12.2 × 10⁻¹⁶ Ω m² along b, 29.9 at 6° from c and 47.8 at 6° from the normal to the bc plane, with a harmonic mean of 22.0.", "The remaining notes are on the crystal's structure and ground state.", "The crystal's relaxation began in space group Cmcm with 8 atoms in the primitive cell, and didn't keep that symmetry.", "Against the structure on which the magnetic orders were first compared, the lowest one's relaxation strains the crystal by up to 3.4% and shifts atoms by up to 0.26 Å."]}, "run_times": {"this_property": ["Our DFT code, r²SCAN single point with band energies, 5 runs (16 atoms, 300 k-points, spin-polarised): from 35 s (bands at 80 k-points) to 80 s (bands at 533 k-points) on 16 vCPUs (AMD EPYC), summing to 4.8 min.", "BoltzTraP2, band interpolation and Boltzmann transport, 3 runs (16 atoms, 18 bands): from 4 s (80 irreducible k-points) to 6 s (533 irreducible k-points) on 4 vCPUs (AMD EPYC), summing to 14 s.", "Together these used 79 vCPU-minutes."]}}